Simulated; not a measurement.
{"formula": "Tl3Cr2Cl7", "space_group": "I4/mmm", "property": "Bader charges", "method": {"name": "r²SCAN+U+rVV10 (U = 1 eV on Cr), with Bader's analysis of the density", "program": "our DFT code", "known_error": "In our tests on over 100 crystals, our DFT code's and VASP's mean charges of an element differed by 0.01 e in the median, and by about 0.3 e at most, in perchlorates, where our DFT code's match a calculation with all the electrons."}, "notes": ["A Bader charge is not an oxidation state: in a salt it's usually smaller, and in an alloy it also counts how the atoms share the space.", "Our own script averages the atoms' charges, and gives any maximum of the density on a bond between two like atoms of a non-metal or metalloid to those atoms.", "Electrons between the atoms, as in an electride, count as an atom's unless the density has a maximum there.", "The values leave out spin–orbit coupling.", "The remaining notes are on the crystal's structure and ground state.", "r²SCAN+U+rVV10 can choose the wrong magnetic order, or give one to a crystal that really has none."], "caution": "The crystal's structure or ground state is in some doubt; see the notes after the results.", "values": {"mean_charges_e": {"Tl": 0.78, "Cr": 1.38, "Cl": -0.73}, "mean_basin_volumes_Å3": {"Tl": 30.8, "Cr": 10.7, "Cl": 27.4}}, "structure": {"cell": {"a": 4.913, "c": 25.44}, "sites": [["Tl", "2a", 0, 0, 0], ["Tl", "4e", 0, 0, 0.1825], ["Cr", "4e", 0, 0, 0.4026], ["Cl", "2b", 0, 0, 0.5], ["Cl", "4e", 0, 0, 0.3058], ["Cl", "8g", 0, 0.5, 0.095]], "relaxed_in": "r²SCAN+U+rVV10 (U = 1 eV on Cr)", "starting_structure": "a calculated one from the Alexandria database"}, "ground_state": {"method": "r²SCAN+U+rVV10", "program": "our DFT code", "energy_above_hull_meV_per_atom": 22, "magnetic_order": "ferromagnetic", "kind_of_order_is_decided_in_this_method": false}, "notes_on_the_results": {"notes": ["The remaining notes are on the crystal's structure and ground state.", "The magnetic order is undecided, since the lowest states are too close to rank with confidence.", "The Cr ions lie on a symmetry axis and, by a rough count from the net moment, may have their d level partly filled, and no run started from a Jahn–Teller distortion that alternates from ion to ion. So r²SCAN+U+rVV10 could have missed a gap that needs such a distortion, or an order of the orbitals or charges.", "The crystal comes out as a metal with its U, which suits insulators: a U favours moments, and an order of charges or orbitals that would open a gap can be missed."]}, "run_times": {"this_property": ["Our DFT code, r²SCAN+U+rVV10 single point with Bader charges (12 atoms, 288 k-points, spin-polarised): 25 s on 16 vCPUs (AMD EPYC)."]}}